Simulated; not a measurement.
{"formula": "K2CeHo2S6", "space_group": "C2/m", "property": "orbital make-up of the electronic states", "method": {"name": "r²SCAN+rVV10, with Löwdin's projections of the states", "program": "our DFT code", "known_error": "In our tests on 61 crystals, our DFT code and VASP agreed within 0.05 eV on a centre and 1 point on a share nine times in ten, but another choice of orbitals often changes a share by 10 to 60% of itself, and typically moves a centre by 0.1 eV, or by 0.3 for an early metal's d and 0.7 for a metal's p."}, "notes": ["Our DFT code projects the states on free atoms' orbitals, made orthogonal by Löwdin's method, and our own script averages over energy, so counts and shares are approximate.", "A shell's centre is the mean energy of the middle 80% of its filled states, over all its element's atoms, and its marks are the means around their 10% and 90% points. Its count includes its share of the bonds, so a formally empty shell has one too.", "Energies are from the valence-band top, and states are counted down to −12 eV, or −17 for K 3p, Ce 5d, Ho 5d and S 3p. A shell may have gaps between its marks, so its centre is a mean and needn't be a level. Weight in a distant band can pull a mark far out, and the centre too.", "The shares of the highest filled and the lowest empty state are means over any states that are degenerate with them. Those within 0.3 eV can differ, since a flatter band nearby can outweigh that state.", "The rest of the states lies in shells that aren't named, such as most elements' outer s, or in no orbital, as between the atoms. Most metals' empty p shells aren't projected on, so their neighbours' counts and shares take in part of that weight.", "The d shells of Ce and Ho are wide enough to take in part of the neighbours' states, so their weight in the filled states can be too high.", "These states are calculated without spin–orbit coupling, which would split Ce 4f.", "The remaining notes are on the crystal's structure and ground state.", "Ho is calculated as trivalent, with its 4f electrons held in the core, so their moment and levels are left out. Its PAW file is pslibrary's, regenerated with an added f projector that was set by agreement with VASP.", "r²SCAN leaves the 4f electron of trivalent Ce at the Fermi level, which can make an insulator a metal. A partly filled 4f shell has several states in r²SCAN, and a calculation can end in one that is up to 0.1 eV per atom above the lowest.", "The gap in r²SCAN+rVV10 is typically 20 to 30% too narrow, by our tests."], "caution": "The crystal's structure or ground state is in some doubt; see the notes after the results.", "structure": {"cell": {"a": 6.909, "b": 11.981, "c": 7.722, "beta": 107.43}, "sites": [["K", "4g", 0, 0.1677, 0], ["Ce", "2c", 0, 0, 0.5], ["Ho", "4h", 0, 0.3338, 0.5], ["S", "4i", 0.2654, 0, 0.3014], ["S", "8j", 0.2321, 0.1676, 0.6984]], "relaxed_in": "r²SCAN+rVV10", "starting_structure": "a calculated one from the Alexandria database"}, "values": {"filled_shells": {"K 3p": {"electrons_per_atom": 6.0, "centre_eV": -12.5, "lower_mark_eV": -12.6, "upper_mark_eV": -12.2}, "Ce 5d": {"electrons_per_atom": 2.1, "centre_eV": null, "lower_mark_eV": null, "upper_mark_eV": -1.0}, "Ce 4f": {"electrons_per_atom": 1.0, "centre_eV": -0.5, "lower_mark_eV": -1.5, "upper_mark_eV": -0.1}, "Ho 5d": {"electrons_per_atom": 1.8, "centre_eV": null, "lower_mark_eV": null, "upper_mark_eV": -0.9}, "S 3p": {"electrons_per_atom": 4.8, "centre_eV": -1.23, "lower_mark_eV": -2.3, "upper_mark_eV": -0.3}}, "shares_within_0.3_eV_of_the_valence_band_top_percent": {"S 3p": 86, "Ce 4f": 9, "Ho 5d": 1, "Ce 5d": 1, "the rest": 2}, "shares_within_0.3_eV_of_the_conduction_band_bottom_percent": {"Ce 4f": 96, "S 3p": 2, "Ho 5d": 1}, "shares_of_the_highest_filled_state_percent": {"S 3p": 80, "Ce 4f": 19, "the rest": 1}, "shares_of_the_lowest_empty_state_percent": {"Ce 4f": 99, "Ho 5d": 1}}, "ground_state": {"method": "r²SCAN+rVV10", "program": "our DFT code", "energy_above_hull_meV_per_atom": 40, "magnetic_order_without_the_4f_moments_of_Ho": "none"}, "notes_on_the_results": {"notes": ["Part of Ce 5d lies far down, among the s bands, which pull its lower mark down to −11.0 eV, and can pull its centre too, which comes out at −2.95 eV, so neither is given as a value.", "Part of Ho 5d lies far down, among the s bands, which pull its lower mark down to −10.9 eV, and can pull its centre too, which comes out at −2.68 eV, so neither is given as a value.", "The highest energy at which K 3p holds most of the states is −12.34 eV, and the next band begins 0.65 eV above that.", "The remaining notes are on the crystal's structure and ground state.", "Its Ce comes out tetravalent, with no moment, which is doubtful in a compound without N, O, F or Cl: in our tests Ce was trivalent in all 30 such compounds that had a gap and a measured structure, though most of their formulas ask for that. So the real crystal, if it exists, may have moments on Ce, and then a narrower gap or none, whatever the method's usual error."]}, "run_times": {"this_property": ["Our DFT code, r²SCAN+rVV10 single point with density of states (11 atoms, 100 k-points, 800-point k-mesh for the density of states): 41 s on 16 vCPUs (Intel Xeon)."]}}